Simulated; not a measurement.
{"formula": "TaO", "space_group": "Pm-3m", "property": "electron–phonon coupling and superconductivity", "method": {"name": "Harmonic phonons and their coupling to the electrons by linear response in PBEsol, with spin–orbit coupling, and then the isotropic Eliashberg equations, with an assumed μ* of 0.13, the conventional value (arXiv:cond-mat/9604124), which we take at the phonons' root mean square energy", "program": "dft", "known_error": "In our tests on 11 heavy superconductors it gave 0.4 to 3.4 times the measured transition temperatures, and typically 0.8 times."}, "notes": ["The mesh of phonons stands for a supercell 13 Å wide. The electrons' smearing of 0.4 eV, with which the phonons were calculated, can hide a weak charge-density wave. For the sums over the Fermi surface, the phonons and their coupling were interpolated onto a much denser mesh.", "Our own script gets the gap at 0 K, which is Δ and not 2Δ, from the isotropic transition by Mitrović's fit, the coherence length from that gap, and the penetration depth from λ and the plasma energy, as means over directions for a crystal without defects.", "It's in PBEsol since we don't run r²SCAN's linear response with spin–orbit coupling."], "caution": "Some of these results are doubtful; see the notes after them.", "structure": {"cell": {"a": 4.208}, "sites": [["Ta", "3c", 0, 0.5, 0.5], ["O", "3d", 0.5, 0, 0]], "relaxed_in": "r²SCAN", "starting_structure": "a calculated one from the Alexandria database"}, "values": {"electron_phonon_coupling_lambda": 0.48, "lambda_by_the_element_that_moves": {"Ta": 0.37, "O": 0.11}, "three_lowest_branches_share_of_lambda_percent": 21, "most_strongly_coupled_share_of_the_zone_that_gives_half_of_lambda_percent": 46, "superconducting_temperature_K": 1.3, "superconducting_temperature_at_other_mu_star_K": {"0.10": 2.3, "0.16": 0.66}, "superconducting_temperature_anisotropic_K": 1.5, "superconducting_temperature_by_mcmillans_formula_K": 1.5, "superconducting_temperature_by_allen_and_dynes_formula_K": 1.5, "superconducting_gap_meV": 0.2, "gap_spread_percent": 56, "london_penetration_depth_nm": 45, "coherence_length_nm": 450, "sommerfeld_coefficient_with_phonon_enhancement_mJ_per_K2_per_mol_of_formula_units": 2.2, "states_of_both_spins_at_fermi_level_per_eV_per_atom": 0.31, "plasma_energy_eV": 5.3, "root_mean_square_fermi_speed_1e6_m_per_s": 0.65, "coupling_weighted_logarithmic_mean_phonon_energy_meV": 22, "coupling_weighted_root_mean_square_phonon_energy_meV": 30, "lambda_times_mean_square_phonon_energy_meV2": 430, "phonon_energy_below_which_half_of_lambda_lies_meV": 18, "highest_phonon_energy_meV": 80}, "ground_state": {"method": "r²SCAN", "program": "dft", "energy_above_hull_meV_per_atom": 23, "magnetic_order": "none"}, "notes_on_the_results": {"notes": ["The values aren't for the structure given, but for the one to which it relaxes again in PBEsol without spin–orbit coupling, where its volume is 1.2% smaller.", "The anisotropic transition temperature is from equations that let the gap vary over the Fermi surface, and follow the density of states away from the Fermi level. At a quarter of that temperature, the middle 90% of the states at the Fermi level have gaps of 0.16 to 0.28 meV, a spread of 56% of their mean.", "With an eighth of the points on the mesh for the Fermi surface, λ comes out within 1%, and the transition within 0.1 K. The full mesh's density of states is within 3% of the converged one. The phonons' own mesh wasn't refined. The phonons were calculated directly at none of the wavevectors that would double the primitive cell, so an instability there could be missed.", "A run warned that the anisotropic equations gave gaps of both signs. An assumed μ* can then stand for too little repulsion, so their transition temperature may be too high."]}, "run_times": {"this_property": ["PBEsol single point, 2 runs (6 atoms): 4 s (128 k-points) and 5 s (1,372 k-points) on 4 vCPUs (AMD EPYC).", "PBEsol relaxation (6 atoms, 500 k-points, 5 steps): 6 s on 4 vCPUs (AMD EPYC).", "PBEsol+SOC DFPT electron–phonon coupling with its ground state, Boltzmann resistivity and Eliashberg equations (6 atoms, 9×9×9 k-mesh, 3×3×3 q-mesh, 24×24×24 fine k- and q-mesh): 7.4 min on 60 vCPUs (Intel Xeon).", "Together these used 7.5 vCPU-hours."]}}